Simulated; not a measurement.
{"title": "A matched pair for the selective deposition of Mo: Mo(CO)₆, with MeSH as the inhibitor, on TiN(100) and on Al₂O₃", "precursor": "Mo(CO)₆ [hexacarbonylmolybdenum]", "inhibitor": "MeSH [methanethiol]", "co-reactant": "H₂ [hydrogen]", "series": ["Selective deposition: Mo(CO)₆ [hexacarbonylmolybdenum], after each inhibitor, on two surfaces. The first is bare TiN(100), and the second is amorphous Al₂O₃ with 7.2 OH per nm²"], "method": "Plane-wave PAW DFT, on periodic slabs. Learned potentials quenched any glass and proposed the poses and paths, and r²SCAN+rVV10 refined the lowest, so it gives the structures, bond lengths and charges. The other functionals' energies are single points on those structures, with hybrids only where the slab has a gap. A lower pose or path may exist, and only a few sorts of first reaction were searched. On a layer those were up to three sorts at what is left of the surface, and one attack on the inhibitor.", "known_errors": "Such calculations failed our test of whether they predict a measured selectivity. A kinetic rule, which we fixed beforehand, turned their energies into a call of growth on one surface, on the other, or with no selectivity. It was right for 22 of 50 published cases (44%), where always saying “no selectivity” is right for 25. Of the 25 selective cases it got 6 and had 3 backwards, and it called 9 of the other 25 selective. Where all the functionals agreed it was right for 19 of 38. On 24 further cases it got 11, as does that same guess. This tests the slabs, the energies and that rule together, and says nothing of any one energy's accuracy. The simpler comparisons of rates that are given here weren't tested themselves, and neither they nor the methods' agreement should be read as a forecast of whether or where a film grows. Each surface is one small, ideal patch, which is taken to stay as it is. A rate is that of the most reactive site that was found, however scarce, so a face with few such sites can seem as reactive as one with many. Steps, grain boundaries, dirt, later reactions, the precursor's decomposition in the gas and the growth of nuclei are left out, so a ratio of first steps' rates isn't a film's selectivity. This method's transition states missed our check against measurements: r²SCAN+rVV10 put 18 of 19, mostly of small molecules on silicon and metals, lower against the gas than experiments do, and was off by 0.38 eV on average (76% of their mean size, or 3.7 decades in a rate at 250 °C), and rev-vdW-DF2 by 0.30 eV (59%). A second check judged r²SCAN+rVV10's mean errors by pass marks that we fixed beforehand. Its measurements are mostly of small molecules, and its desorptions mostly of weakly bound ones, near 200 K. The 55 free-energy barriers to desorption from metals were 22% off, mostly too high, which passes, but is no better than guessing one value for all (rev-vdW-DF2 was 30% off, mostly too low, and misses). Without Au and Ag r²SCAN+rVV10's error is 32%, which would miss. The 31 on bare oxides and graphite were 18% off, which passes (rev-vdW-DF2 was 29% off, and misses). The 20 prefactors of desorption were 1.5 decades off, mostly too high, which only just passes, but is no better than guessing one value for all. The 16 free-energy barriers to a first reaction on metals were 26% off, mostly too low, which misses (rev-vdW-DF2 was 26% off, mostly too low, and misses). The 14 free-energy barriers to a layer's decomposition on metals were 51% off, mostly too high, which misses, and is no better than guessing one value for all (rev-vdW-DF2 was 50% off, and misses). The worst was four times too high, in a perfect layer that left its fragments no free site, and 3 more layers gave no value. The 10 chances that a precursor reacts at a collision were 4.2 decades off, too high in 8, which misses, and is no better than guessing one value for all (rev-vdW-DF2 was 4.0 decades off, too high in 8, and misses). About half of those references are our estimates from the dose that saturates a face, whereas the calculation is for its best site. The 12 chances that H₂ or CH₄ reacts at a collision with a metal were 1.6 decades off, too high in 12, which passes (rev-vdW-DF2 was 1.0 decades off, too high in 10, and passes). The 43 full layers' densities were 27% off, which misses. On metals the outcome was right for 42 of 43 molecules that react on heating, and 18 of 27 that leave whole, which misses. Another 5 of its slowest cases hadn't ended. No rate was checked for a precursor of Mo, Ru or Hf, on a native oxide, or for any precursor on a layer. The Al₂O₃ slab isn't in its lowest form. The values here count from the slab as it was prepared, unless they say otherwise.", "definitions": "Energies are electronic ones, in eV, with no zero-point term. A binding energy, a top and a reaction energy count from the surface and the molecule apart, and are negative where they lie lower. A reaction's top is its highest saddle, or what stands in for one, and its products may lie higher still. Its barrier is that top above the whole molecule's bound state, as it's given. No barrier was searched between that state and the gas or a path's start, so the desorption barrier is taken as the binding's size. A reaction's values are those of the site where its path was followed, and its product may lie lower at another. A table of the fastest reaction's rates takes each method's own fastest at each temperature. But on a layer each reaction's way in from the gas was followed too, and gives the top where it's the harder step. A layer's loss counts from the intact layer, with any co-reactant apart. It's that of one of the better-held molecules, so a weaker one may go sooner, and the last ones later. A method that has no value for it is given r²SCAN+rVV10's in the fates. Those and the uptakes are a freshly dosed layer's, before any co-reactant. A star marks what is bound to the surface, and ·H a molecule or ligand that has taken up a hydrogen.", "rates": {"about": "Rates are by transition-state theory, from each named method's energies on r²SCAN+rVV10's structures, with a value for each temperature. The spread is the range of the methods' logarithms. rev-vdW-DF2 and optB88-vdW are close kin, so their agreement shows little. Gases are ideal, with their translation, rigid rotation, symmetry number and spin. Calculated vibrations are r²SCAN+rVV10's harmonic ones, of the whole molecule and of the surface's light atoms that it engages. A small imaginary one counts as real, and any under 50 cm⁻¹ is raised to that. Estimated vibrations come from a rule of ours, which turns a gas's rigid motions into soft vibrations and is fitted to calculated ones, so their prefactors are only typical ones. On 919 calculated states, most of them outside that fit, it misses the free energy's thermal part by 12% on average (about 13-fold in a rate at 280 °C), and by far more with bulky ligands, so it's shifted to match a like calculated state where there is one. For a bulky precursor that is bonded or reacting on an insulator's layer, that shift instead comes from fits of ours to how tightly its structure is held, made on about 4,000 calculated states. With each face left out in turn, they miss those states' thermal part by 5% on average (about threefold in a rate at 250 °C). They're less sure in the most crowded states, and at a top that is no saddle. On a conductor's layer the same fits are used, and are less sure, since they were made on insulators. They're corrected there by half of their mean miss on the clean face, for that precursor or else for others. Every site is taken to cover 0.2 nm², to match the calculated one, to ignore its neighbours and to trap each molecule that strikes it while it's empty. Desorption follows from that by detailed balance. “At once” marks a constant over kT/h, about 10¹³ s⁻¹, where this theory fails and no spread is given. A reaction's rate is how fast an unreacted site is converted for good, if that were its only reaction. A product can fall back until its by-product leaves, or until a further step uses it up, which is assumed to take a second. Only the time that a site spends unreacted is counted, so a rate can exceed that step's. A layer's group that leaves as a molecule counts as lost only once it's in the gas. An H atom that splits off an arriving molecule on a metal is assumed not to return. The rate includes the wait for a molecule, so it can't exceed the collisions, and methods that all reach that limit may still differ on the barrier. Tunnelling, other conformers and a weakly bound molecule's free gliding are left out, so the spread isn't the whole error. These are single steps on an ideal face, and not rates of growth.", "celsius": [150, 250, 350], "pressures_Pa": {"precursor": 10, "inhibitor": 100, "co-reactant": 100}}, "surfaces": {"TiN(100)": {"is": "bare TiN(100)", "work_function_eV": {"r²SCAN+rVV10": 2.79}}, "Al₂O₃": {"is": "amorphous Al₂O₃ with 7.2 OH per nm²", "note": "This is one patch of 1.1 nm² of one glass, whose sites differ from each other and from other patches'.", "slab's_band_edges_from_the_vacuum_eV": {"r²SCAN+rVV10": {"highest_filled": -6.72, "lowest_empty": -2.14}, "HSE06-D3(BJ)": {"highest_filled": -7.6, "lowest_empty": -1.92}}}}, "precursor_on_the_clean_surfaces": {"TiN(100)": {"cell": "1.16 nm², 104 atoms before the gas, 3×3 k-points and 540 eV", "whole_molecule": {"held_by": "2 bonds between its C and the face's Ti and 4 bonds between its O and the face's Ti", "shortest_distances_Å": {"its C to the face's Ti": 2.12, "its O to the face's Ti": 2.11}, "its_most_stretched_bond": "Mo–C, by 9%", "bader_charge_of_the_bound_molecule_e": -1.31, "binding_energy_eV": {"r²SCAN+rVV10": -1.66, "rev-vdW-DF2": -1.1, "optB88-vdW": -1.33, "spread": "0.56 eV (34%)"}, "vibrations": "calculated", "desorption": {"log10_prefactor_per_second_at_250_C": 19.5, "log10_rate_constant_per_second": {"r²SCAN+rVV10": [0.3, 4.0, 6.5], "rev-vdW-DF2": [7.0, 9.4, 11.0], "optB88-vdW": [4.2, 7.2, 9.1], "spread": [6.7, 4.5]}}}, "fastest_reaction_by_r²SCAN+rVV10_at_250_C": {"equation": "Mo(CO)₆ → Mo(CO)₅* + CO* (one of its paths)", "doubts": ["Some of these results are doubtful; see the notes after them."], "sort": "scission of its Mo–CO bond", "lengths_at_its_top_Å": {"Mo–C, parting": 2.5}, "bader_charge_of_the_gas's_atoms_at_its_end_e": -1.59, "reaction_energy_eV": {"r²SCAN+rVV10": -2.49, "rev-vdW-DF2": -1.81, "optB88-vdW": -2.11, "spread": "0.68 eV (27%)"}, "vibrations": "calculated", "log10_prefactor_per_second_at_250_C": 13.7, "notes_on_the_results": {"doubts": ["Its saddle is DFT's version of a proposed path's top, and wasn't joined to the reactants and the product, so a higher one may lie on the way.", "Its reaction energy is that of a lower form of the product, to which no way was calculated."]}}, "other_reactions": [{"equation": "Mo(CO)₆ → MoC₆O₆*, with new covalent bonds", "no_result": "DFT followed it, but its top, its product or its rate was unsound, so its values are left out. As calculated it wasn't clearly faster than those that are given, though it might be."}, {"equation": "Mo(CO)₆ → Mo(CO)₅* + CO* (one of its paths)", "doubts": ["Some of these results are doubtful; see the notes after them."], "r²SCAN+rVV10": {"reaction_energy_eV": -2.49}, "notes_on_the_results": {"doubts": ["Its saddle is very loose, or another motion's.", "Its reaction energy is that of a lower form of the product, to which no way was calculated."]}}]}, "Al₂O₃": "It isn't given here."}, "inhibitor_on_the_clean_surfaces": {"TiN(100)": {"cell": "1.16 nm², 104 atoms before the gas, 3×3 k-points and 510 eV", "whole_molecule": {"held_by": "1 bond between its S and the face's Ti", "shortest_distances_Å": {"its S to the face's Ti": 2.66}, "bader_charge_of_the_bound_molecule_e": -0.01, "binding_energy_eV": {"r²SCAN+rVV10": -0.8, "rev-vdW-DF2": -0.72, "optB88-vdW": -0.78, "spread": "0.08 eV (10%)"}, "vibrations": "calculated", "desorption": {"log10_prefactor_per_second_at_250_C": 16.1, "log10_rate_constant_per_second": {"r²SCAN+rVV10": [7.8, 9.4, 10.4], "rev-vdW-DF2": [8.8, 10.2, 11.1], "optB88-vdW": [8.0, 9.6, 10.6], "spread": [1.0, 0.8, 0.7]}}}, "fastest_reaction_by_r²SCAN+rVV10_at_250_C": {"equation": "MeSH → SMe* + H*, by S–H scission, with the H going to the face's N", "doubts": ["Some of these results are doubtful; see the notes after them."], "sort": "scission of its S–H bond at the face's N", "lengths_at_its_top_Å": {"S–H, parting": 1.54, "H–N, forming": 1.44}, "bader_charge_of_the_gas's_atoms_at_its_end_e": -0.24, "reaction_energy_eV": {"r²SCAN+rVV10": -0.79, "rev-vdW-DF2": -0.6, "optB88-vdW": -0.66, "spread": "0.19 eV (24%)"}, "vibrations": "calculated and estimated", "log10_prefactor_per_second_at_250_C": 12.5, "notes_on_the_results": {"doubts": ["By r²SCAN+rVV10 at 250 °C its H could return within a second, so its rate holds only if that H is carried off."]}}, "other_reactions": [{"equation": "MeSH → SMe* + H*, by S–H scission, on the face's metal atoms", "r²SCAN+rVV10": {"reaction_energy_eV": -1.21}}, {"equation": "MeSH → CH₃S* + H*, by C–H scission, with the H going to the face's N", "r²SCAN+rVV10": {"reaction_energy_eV": 0.17}, "notes_on_the_results": {"doubts": ["At 250 °C its product mostly falls back."]}}]}}, "inhibitor_layers": {"TiN(100)": {"form": "a layer of CH₃S from MeSH, held by S–Ti bonds (MeSH → CH₃S* + ½ H₂)", "doubts": ["Some of these results are doubtful; see the notes after them."], "molecules_in_the_cell": 11, "molecules_per_nm2": 6.2, "height_Å": 4.0, "bonds_to_the_face": {"S–Ti": {"for_each_molecule": 1.9, "mean_Å": 2.56}}, "share_of_the_face_hidden_from_above": 0.94, "widest_opening_from_above_Å": 0.9, "widest_opening_with_one_missing_Å": 1.4, "energy_of_adding_the_first_eV": {"r²SCAN+rVV10": -1.33, "rev-vdW-DF2": -1.16, "optB88-vdW": -1.25, "spread": "0.17 eV (13%)"}, "loss_by_heat": {"equation": "CH₃S* → CH₃* + S*", "doubts": ["Some of these results are doubtful; see the notes after them."], "reaction_energy_eV": {"r²SCAN+rVV10": 0.93, "rev-vdW-DF2": 1.14, "optB88-vdW": 1.03, "spread": "0.21 eV (23%)"}, "vibrations": "calculated and estimated", "log10_rate_of_crossing_its_top_per_molecule_per_second": {"r²SCAN+rVV10": [-8.5, -4.5, -1.8], "rev-vdW-DF2": [-8.2, -1.6], "optB88-vdW": [-7.6, -3.8, -1.2]}, "notes_on_the_results": {"doubts": ["By r²SCAN+rVV10 at 250 °C its product mostly falls back, so its rate of crossing is an upper limit on its decomposing by this path.", "In CH₃S* → CH₃* + S* nothing was followed to the gas. Its products lie where the path ended, which may be far above their lowest places. So the molecule may decompose nearly as fast as it crosses that top."]}}, "loss_by_H₂": {"equation": "CH₃S* + H₂ → MeSH + H*", "doubts": ["Some of these results are doubtful; see the notes after them."], "note": "In r²SCAN+rVV10 its top is crossed far faster than this, and the rate is set by the escape of what leaves.", "reaction_energy_with_the_by_product_adsorbed_eV": {"r²SCAN+rVV10": 0.54, "rev-vdW-DF2": 0.65, "optB88-vdW": 0.6, "spread": "0.11 eV (20%)"}, "reaction_energy_with_the_by_product_in_the_gas_eV": {"r²SCAN+rVV10": 1.5, "rev-vdW-DF2": 1.53, "optB88-vdW": 1.6, "spread": "0.10 eV (7%)"}, "vibrations": "calculated", "log10_rate_per_molecule_per_second": {"r²SCAN+rVV10": [-9.5, -6.2, -3.9], "rev-vdW-DF2": [-9.8, -6.4, -4.2], "optB88-vdW": [-10.6, -7.0, -4.7], "spread": [1.1, 0.8, 0.8]}, "notes_on_the_results": {"doubts": ["The layer is crowded, in that its weakest molecule gains 0.7 eV less than a lone one in r²SCAN+rVV10. Any one molecule's loss can relieve that, so a fast loss may only thin the layer."]}}, "notes_on_the_results": {"doubts": ["The program warned of the cell with 1 molecule (density in vacuum).", "The program warned of the cell with 2 molecules (density in vacuum).", "The program warned of the cell with 4 molecules (density in vacuum).", "The program warned of the cell with 5 molecules (density in vacuum).", "The program warned of the cell with 6 molecules (density in vacuum).", "The program warned of the cell with 7 molecules (density in vacuum).", "The program warned of the cell with 9 molecules (density in vacuum).", "The program warned of the cell with 10 molecules (density in vacuum).", "The program warned of the cell with 11 molecules (density in vacuum).", "The program warned of the cell with 12 molecules (density in vacuum).", "The program warned of the layer with a hole (density in vacuum)."]}}, "Al₂O₃": {"form": "a layer of CH₃S from MeSH, held by S–Al bonds, in place of some of the face's OH (MeSH + OH* → CH₃S* + H₂O)", "molecules_in_the_cell": 5, "molecules_per_nm2": 4.5, "height_Å": 2.1, "bonds_to_the_face": {"S–Al": {"for_each_molecule": 1.4, "mean_Å": 2.33}}, "share_of_the_face_hidden_from_above": 0.74, "widest_opening_from_above_Å": 3.0, "face's_protons_left_in_the_cell": {"O–H": 3}, "energy_of_adding_the_first_eV": {"r²SCAN+rVV10": 0.22, "rev-vdW-DF2": 0.21, "optB88-vdW": 0.2, "HSE06-D3(BJ)": 0.06, "ωB97M-V": 0.2, "spread": "0.16 eV (73%)"}, "loss_by_heat": {"equation": "CH₃S* + H* → MeSH", "doubts": ["Some of these results are doubtful; see the notes after them."], "note": "In r²SCAN+rVV10 its top is crossed far faster than this, and the rate is set by the escape of what leaves.", "reaction_energy_with_the_by_product_adsorbed_eV": {"r²SCAN+rVV10": 0.78, "rev-vdW-DF2": 0.8, "optB88-vdW": 0.8, "HSE06-D3(BJ)": 0.76, "ωB97M-V": 0.79, "spread": "0.04 eV (5%)"}, "reaction_energy_with_the_by_product_in_the_gas_eV": {"r²SCAN+rVV10": 1.87, "rev-vdW-DF2": 1.85, "optB88-vdW": 1.95, "HSE06-D3(BJ)": 1.89, "ωB97M-V": 1.89, "spread": "0.10 eV (5%)"}, "vibrations": "calculated and estimated", "log10_rate_per_molecule_per_second": {"r²SCAN+rVV10": [-3.4, 0.5, 3.1], "rev-vdW-DF2": [0.7, 3.3], "optB88-vdW": [-4.4, -0.3, 2.4], "HSE06-D3(BJ)": [-3.7, 0.3, 2.9], "ωB97M-V": [-3.6, 0.3, 2.9]}, "notes_on_the_results": {"doubts": ["Its top has no imaginary vibration among the atoms that were moved, so it's very flat, or needs more of the face to move."]}}, "loss_by_H₂": {"equation": "CH₃S* + H₂ → MeSH + H*", "reaction_energy_with_the_by_product_in_the_gas_eV": {"r²SCAN+rVV10": 1.27, "rev-vdW-DF2": 1.18, "optB88-vdW": 1.26, "HSE06-D3(BJ)": 1.29, "ωB97M-V": 1.2, "spread": "0.11 eV (9%)"}, "vibrations": "calculated", "log10_rate_per_molecule_per_second": {"r²SCAN+rVV10": [-14.1, -10.8, -8.5], "rev-vdW-DF2": [-14.0, -10.6, -8.4], "optB88-vdW": [-14.6, -11.1, -8.8], "HSE06-D3(BJ)": [-14.2, -10.9, -8.5], "ωB97M-V": [-16.9, -13.0, -10.4], "spread": [2.9, 2.4, 2.0]}}, "notes_on_the_results": {"doubts": ["At 200 °C, with the inhibitor at 100 Pa and what it gives off at 0.1 Pa, this layer's free energy is about 0.8 eV a cell above that of the clean face, by r²SCAN+rVV10 and a lone molecule's thermal terms. So it would fill only with more of the inhibitor, or less of that gas."]}}}, "precursor_on_a_full_layer": {"TiN(100)": {"cell": "1.78 nm², with 215 atoms in the slab and its layer, 2×2 k-points and a cutoff of 540 eV", "not_searched": ["The clean face's reaction Mo(CO)₆ → MoC₆O₆*, with new covalent bonds wasn't searched here."], "whole_molecule": {"held_by": "no bond or hydrogen bond, going by distances", "shortest_distances_Å": {"its C to an inhibitor's H": 2.83}, "bader_charge_of_the_bound_molecule_e": -0.02, "binding_energy_eV": {"r²SCAN+rVV10": -0.42, "rev-vdW-DF2": -0.33, "optB88-vdW": -0.51, "spread": "0.18 eV (43%)"}, "vibrations": "estimated", "desorption": {"log10_rate_constant_per_second": {"r²SCAN+rVV10": [12.7, "at once", "at once"], "rev-vdW-DF2": ["at once", "at once", "at once"], "optB88-vdW": [11.6, 12.6, "at once"]}}}}, "Al₂O₃": {"note": "These take the layer as given, though r²SCAN+rVV10 doesn't show it to stay at 150 or 250 or 350 °C.", "cell": "1.11 nm², with 126 atoms in the slab and its layer, 1×1 k-points and a cutoff of 540 eV", "doubts": ["Some of these results are doubtful; see the notes after them."], "whole_molecule": {"held_by": "no bond or hydrogen bond, going by distances", "shortest_distances_Å": {"its O to the face's H": 2.31}, "height_of_its_Mo_above_the_undisturbed_layer's_highest_heavy_atom_Å": 1.3, "bader_charge_of_the_bound_molecule_e": -0.05, "binding_energy_eV": {"r²SCAN+rVV10": -0.69, "rev-vdW-DF2": -0.54, "optB88-vdW": -0.82, "HSE06-D3(BJ)": -0.79, "ωB97M-V": -0.76, "spread": "0.28 eV (41%)"}, "vibrations": "estimated", "desorption": {"log10_prefactor_per_second_at_250_C": 16.4, "log10_rate_constant_per_second": {"r²SCAN+rVV10": [9.6, 10.9, 11.8], "rev-vdW-DF2": [11.3, 12.3, 12.9], "optB88-vdW": [8.0, 9.6, 10.7], "HSE06-D3(BJ)": [8.4, 9.9, 10.9], "ωB97M-V": [8.7, 10.2, 11.2], "spread": [3.3, 2.7, 2.2]}}}, "fastest_reaction_by_r²SCAN+rVV10_at_250_C": {"equation": "[CH₃S]* + Mo(CO)₆ → [CH₃S]Mo(CO)₅* + CO, where the inhibitor's group is in square brackets", "doubts": ["Its by-product was started where a simple model of dispersion holds it well, so it may bind more strongly elsewhere on the surface.", "Some of these results are doubtful; see the notes after them."], "sort": "an attack at a lone pair of the inhibitor's S", "lengths_at_its_top_Å": {"Mo–C, parting": 2.99, "Mo–S, forming": 3.29}, "reaction_energy_with_the_by_product_in_the_gas_eV": {"r²SCAN+rVV10": 0.29, "rev-vdW-DF2": 0.44, "optB88-vdW": 0.17, "HSE06-D3(BJ)": 0.13, "ωB97M-V": 0.09, "spread": "0.35 eV (121%)"}, "desorption_barrier_of_the_by_product_eV": {"r²SCAN+rVV10": 0.17, "rev-vdW-DF2": 0.16, "optB88-vdW": 0.24, "HSE06-D3(BJ)": 0.19, "ωB97M-V": 0.18, "spread": "0.08 eV (47%)"}, "vibrations": "calculated and estimated", "log10_prefactor_per_second_at_250_C": 12.9, "notes_on_the_results": {"doubts": ["Other bonds changed too, or an inhibitor was pushed up, and the energies include that."]}}, "notes_on_the_results": {"doubts": ["A proton of the surface has already moved in the bound state, from which no path was searched, so a barrier from it is an upper limit, and a rate that waits on it a lower one.", "Other bonds changed too, or an inhibitor was pushed up, and the energies include that."]}}}, "precursor_on_a_layer_with_one_molecule_missing": {"TiN(100)": {"cell": "1.78 nm², with 210 atoms in the slab and its layer, 2×2 k-points and a cutoff of 540 eV", "not_searched": ["The clean face's reaction Mo(CO)₆ → MoC₆O₆*, with new covalent bonds wasn't searched here."], "whole_molecule": {"held_by": "no bond or hydrogen bond, going by distances", "shortest_distances_Å": {"its C to an inhibitor's H": 2.78}, "height_of_its_Mo_above_the_undisturbed_layer's_highest_heavy_atom_Å": 3.8, "bader_charge_of_the_bound_molecule_e": -0.02, "binding_energy_eV": {"r²SCAN+rVV10": -0.38, "rev-vdW-DF2": -0.31, "optB88-vdW": -0.49, "spread": "0.18 eV (47%)"}, "vibrations": "estimated", "desorption": {"log10_rate_constant_per_second": {"r²SCAN+rVV10": ["at once", "at once", "at once"], "rev-vdW-DF2": ["at once", "at once", "at once"], "optB88-vdW": [11.9, 12.8, "at once"]}}}, "fastest_reaction_by_r²SCAN+rVV10_at_250_C": {"equation": "[CH₃S]* + Mo(CO)₆ → [CH₃S]Mo(CO)₅* + CO, where the inhibitor's group is in square brackets", "doubts": ["Its by-product was started where a simple model of dispersion holds it well, so it may bind more strongly elsewhere on the surface."], "sort": "an attack at a lone pair of the inhibitor's S", "lengths_at_its_top_Å": {"Mo–C, parting": 3.13, "Mo–S, forming": 3.21}, "reaction_energy_with_the_by_product_in_the_gas_eV": {"r²SCAN+rVV10": 0.65, "rev-vdW-DF2": 0.87, "optB88-vdW": 0.62, "spread": "0.25 eV (38%)"}, "desorption_barrier_of_the_by_product_eV": {"r²SCAN+rVV10": 0.16, "rev-vdW-DF2": 0.13, "optB88-vdW": 0.2, "spread": "0.07 eV (44%)"}, "vibrations": "estimated", "log10_prefactor_per_second_at_250_C": 11.3}, "other_reactions": [{"equation": "Mo(CO)₆ → Mo(CO)₅* + CO*", "r²SCAN+rVV10": {"reaction_energy_eV": 0.19}, "notes_on_the_results": {"doubts": ["At 250 °C its product mostly falls back."]}}]}, "Al₂O₃": {"note": "These take the layer as given, though r²SCAN+rVV10 doesn't show it to stay at 150 or 250 or 350 °C.", "cell": "1.11 nm², with 123 atoms in the slab and its layer, 1×1 k-points and a cutoff of 540 eV", "doubts": ["Some of these results are doubtful; see the notes after them."], "whole_molecule": {"held_by": "hydrogen bonding of its O to the face's H", "shortest_distances_Å": {"its O to the face's H": 2.09}, "height_of_its_Mo_above_the_undisturbed_layer's_highest_heavy_atom_Å": 0.6, "bader_charge_of_the_bound_molecule_e": -0.07, "binding_energy_eV": {"r²SCAN+rVV10": -0.71, "rev-vdW-DF2": -0.55, "optB88-vdW": -0.84, "HSE06-D3(BJ)": -0.84, "ωB97M-V": -0.79, "spread": "0.29 eV (41%)"}, "vibrations": "estimated", "desorption": {"log10_prefactor_per_second_at_250_C": 16.4, "log10_rate_constant_per_second": {"r²SCAN+rVV10": [9.3, 10.6, 11.6], "rev-vdW-DF2": [11.2, 12.2, 12.9], "optB88-vdW": [7.7, 9.4, 10.5], "HSE06-D3(BJ)": [7.7, 9.4, 10.5], "ωB97M-V": [8.4, 9.9, 11.0], "spread": [3.5, 2.8, 2.4]}}}, "fastest_reaction_by_r²SCAN+rVV10_at_250_C": {"equation": "[CH₃S]* + Mo(CO)₆ → [CH₃S]Mo(CO)₅* + CO, where the inhibitor's group is in square brackets", "doubts": ["Some of these results are doubtful; see the notes after them."], "sort": "an attack at a lone pair of the inhibitor's S", "lengths_at_its_top_Å": {"Mo–C, parting": 2.73, "Mo–S, forming": 3.15}, "reaction_energy_with_the_by_product_in_the_gas_eV": {"r²SCAN+rVV10": -0.11, "rev-vdW-DF2": 0.07, "optB88-vdW": -0.16, "HSE06-D3(BJ)": -0.3, "ωB97M-V": -0.29, "spread": "0.37 eV (336%)"}, "desorption_barrier_of_the_by_product_eV": {"r²SCAN+rVV10": 0.16, "rev-vdW-DF2": 0.15, "optB88-vdW": 0.21, "HSE06-D3(BJ)": 0.18, "ωB97M-V": 0.17, "spread": "0.06 eV (38%)"}, "vibrations": "calculated and estimated", "log10_prefactor_per_second_at_250_C": 12.2, "notes_on_the_results": {"doubts": ["Its saddle wasn't followed down to the reactants and the products.", "Other bonds changed too, or an inhibitor was pushed up, and the energies include that."]}}, "notes_on_the_results": {"doubts": ["Other bonds changed too, or an inhibitor was pushed up, and the energies include that.", "D3's coefficients for Mo switch near these structures, by a step of about 0.11 eV for each such atom, so HSE06-D3(BJ)'s values are less sure."]}}}, "comparison": {"about": "These are calculated steps on ideal slabs, and no forecast of whether or where a film grows, even where the methods agree. A rule that we built on such steps called 22 of 50 published cases of selective deposition rightly (44%), where always saying “no selectivity” gets 25. What follows comes from the same states as the rates above. The precursor's uptake is how often an empty site gains it for at least a second. Where the bound molecule stays that long, every collision is assumed to count, less any that a calculated saddle before that state turns back. Otherwise it's the collisions times the chance of its likeliest reaction that leaves its central atom there. It has a range where a product can fall back or carry that atom off, or where the whole molecule, if it ignored its neighbours, would fill most sites but leaves within a second, as the further step that uses that state up takes a second or no time. Where r²SCAN+rVV10 has a by-product leave within that second, its calculated exit is the further step, and gives no range. By our own criterion the inhibitor stays where a lone molecule takes the layer's form within 100 s at 100 Pa, and then can't return to the gas within a second. A form that loses an H to a metal, or an acidic one to a bare metallic nitride's N or a metal's adsorbed O (whose hop to the metal is assumed), stays instead unless it's over 0.2 eV uphill in free energy, with that H adsorbed or gone as H₂ at 0.1 Pa, and always where we lack the H's energy. The layer is then taken to be complete, unless heat removes one of its molecules, or takes one over the top of a scission on a metal (other than a β hydrogen's), within a second, which may only thin it, and the precursor then has no rate. Nor has it where a form that wouldn't last crosses such a top, or loses one of two fragments other than H, sooner than it returns to the gas. Otherwise, where no form stays the surface is taken to be clean, though a few molecules may still break there, and where only another form does, whose layer wasn't calculated, the precursor has no rate. A layer is full by our own cut-off on what a further molecule gains, and a missing molecule's site is as it was before the inhibitor came. Further bonds, cross-links and reactions of a molecule's leftover ligands are left out, and only a few sorts of loss were searched. A form that has given off a by-product is assumed not to return, though on a hydroxylated oxide it might, by taking a neighbouring OH's proton.", "the_inhibitor's_fate": {"TiN(100)": {"r²SCAN+rVV10": ["stays", "stays", "stays"], "rev-vdW-DF2": ["stays", "stays but may not fill its layer", "stays but may not fill its layer"], "optB88-vdW": ["stays", "stays", "stays"]}, "Al₂O₃": {"r²SCAN+rVV10": ["reacts too slowly to stay", "thins or decomposes", "thins or decomposes"], "optB88-vdW": ["reacts too slowly to stay", "reacts too slowly to stay", "reacts too slowly to stay"], "ωB97M-V": ["reacts too slowly to stay", "reacts too slowly to stay", "thins or decomposes"]}}, "at_250_C": {"the inhibitor": "By r²SCAN+rVV10, on TiN(100) the inhibitor stays, and on Al₂O₃ it thins or decomposes. On TiN(100) the layer's form lasts only if the H that it loses is carried off. On Al₂O₃ heat removes a better-held molecule of the layer in very roughly 10^-1 s (CH₃S* + H* → MeSH, +1.9 eV). What that leaves can differ from the calculated gap. By rev-vdW-DF2, optB88-vdW and ωB97M-V, on Al₂O₃ it reacts too slowly to stay."}}, "run_times": {"about": "Measured hours of all the calculations that this pair draws on, most of which other records share. A card is a GPU.", "programs": ["dft", "dft", "PET-MAD-S 1.6.0", "dft-python", "simple-dftd3 1.7"], "r²SCAN+rVV10": {"core_hours": 2078.58}, "rev-vdW-DF2": {"core_hours": 222.25}, "optB88-vdW": {"core_hours": 221.89}, "HSE06-D3(BJ)": {"core_hours": 49.1, "card_hours": 0.02}, "ωB97M-V": {"core_hours": 117.56, "card_hours": 0.04}, "searches, and other runs": {"core_hours": 741.55, "card_hours": 0.27}}}